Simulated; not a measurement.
{"formula": "C13H8ClF2NO", "space_group": "P-1", "property": "electric field gradients and quadrupole couplings", "method": {"name": "r²SCAN+rVV10", "program": "dft", "known_error": "In our tests on 74 crystals, 83 quadrupole couplings of various elements lay typically 10% from the measured ones, and within 25% four times in five, though small ones can be far off."}, "notes": ["The gradients are for atoms at rest. Vzz is the tensor's principal value of largest size. A coupling is the size of eQVzz/h, for the isotope's tabulated quadrupole moment Q (Stone, IAEA, INDC(NDS)-0833, 2021). A site's number counts its element's sites in the structure's order.", "Our tests had no ²H, and no ¹⁴N in a molecule. Where water or a CH₃, NH₃ or NH₄ group turns, a measured coupling is an average, and can be far smaller.", "The remaining notes are on the crystal's structure and ground state.", "In a crystal of molecules, the gap in r²SCAN+rVV10 was typically 35 to 45% narrower than by G₀W₀ in our tests."], "caution": "Some of these results are doubtful; see the notes after them.", "values": {"sites": {"C1": {"Vzz_1e21_V_per_m2": -2.76, "asymmetry": 0.17}, "C2": {"Vzz_1e21_V_per_m2": -4.33, "asymmetry": 0.94}, "C3": {"Vzz_1e21_V_per_m2": 1.63, "asymmetry": 0.39}, "C4": {"Vzz_1e21_V_per_m2": 2.71, "asymmetry": 0.25}, "C5": {"Vzz_1e21_V_per_m2": 2.71, "asymmetry": 0.16}, "C6": {"Vzz_1e21_V_per_m2": 3.07, "asymmetry": 0.49}, "C7": {"Vzz_1e21_V_per_m2": 2.15, "asymmetry": 0.08}, "C8": {"Vzz_1e21_V_per_m2": -3.13, "asymmetry": 0.78}, "C9": {"Vzz_1e21_V_per_m2": 2.3, "asymmetry": 0.14}, "C10": {"Vzz_1e21_V_per_m2": 2.65, "asymmetry": 0.18}, "C11": {"Vzz_1e21_V_per_m2": 2.46, "asymmetry": 0.1}, "C12": {"Vzz_1e21_V_per_m2": 2.36, "asymmetry": 0.16}, "C13": {"Vzz_1e21_V_per_m2": -4.29, "asymmetry": 0.91}, "H1": {"Vzz_1e21_V_per_m2": 2.87, "asymmetry": 0.06, "isotope": "2H", "quadrupole_coupling_size_MHz": 0.198, "highest_NQR_line_MHz": 0.152}, "H2": {"Vzz_1e21_V_per_m2": 2.89, "asymmetry": 0.05, "isotope": "2H", "quadrupole_coupling_size_MHz": 0.2, "highest_NQR_line_MHz": 0.152}, "H3": {"Vzz_1e21_V_per_m2": 3.13, "asymmetry": 0.2, "isotope": "2H", "quadrupole_coupling_size_MHz": 0.217, "highest_NQR_line_MHz": 0.173}, "H4": {"Vzz_1e21_V_per_m2": 2.87, "asymmetry": 0.09, "isotope": "2H", "quadrupole_coupling_size_MHz": 0.198, "highest_NQR_line_MHz": 0.153}, "H5": {"Vzz_1e21_V_per_m2": 2.88, "asymmetry": 0.07, "isotope": "2H", "quadrupole_coupling_size_MHz": 0.199, "highest_NQR_line_MHz": 0.153}, "H6": {"Vzz_1e21_V_per_m2": 2.94, "asymmetry": 0.07, "isotope": "2H", "quadrupole_coupling_size_MHz": 0.203, "highest_NQR_line_MHz": 0.156}, "H7": {"Vzz_1e21_V_per_m2": 2.86, "asymmetry": 0.08, "isotope": "2H", "quadrupole_coupling_size_MHz": 0.198, "highest_NQR_line_MHz": 0.152}, "H8": {"Vzz_1e21_V_per_m2": 2.83, "asymmetry": 0.07, "isotope": "2H", "quadrupole_coupling_size_MHz": 0.195, "highest_NQR_line_MHz": 0.15}, "O": {"Vzz_1e21_V_per_m2": -15.1, "asymmetry": 0.34, "isotope": "17O", "quadrupole_coupling_size_MHz": 9.34, "highest_NQR_line_MHz": 2.74}, "N": {"Vzz_1e21_V_per_m2": -6.94, "asymmetry": 0.36, "isotope": "14N", "quadrupole_coupling_size_MHz": 3.43, "highest_NQR_line_MHz": 2.89}, "Cl": {"Vzz_1e21_V_per_m2": 36.4, "asymmetry": 0.13, "Vzz_axis": "towards a neighbouring C", "isotope": "35Cl", "quadrupole_coupling_size_MHz": 71.8, "highest_NQR_line_MHz": 36.0}, "F1": {"Vzz_1e21_V_per_m2": 27.4, "asymmetry": 0.16}, "F2": {"Vzz_1e21_V_per_m2": 27.6, "asymmetry": 0.16}}}, "structure": {"cell": {"a": 5.082, "b": 8.001, "c": 13.388, "alpha": 76.56, "beta": 86.57, "gamma": 86.18}, "sites": [["C", "2i", 0.0087, 0.2528, 0.0059], ["C", "2i", 0.0294, 0.6999, 0.7963], ["C", "2i", 0.0532, 0.7781, 0.2671], ["C", "2i", 0.0901, 0.7085, 0.4523], ["C", "2i", 0.1187, 0.1749, 0.5372], ["C", "2i", 0.1493, 0.765, 0.1614], ["C", "2i", 0.1598, 0.107, 0.7217], ["C", "2i", 0.1763, 0.686, 0.3555], ["C", "2i", 0.1886, 0.2079, 0.1736], ["C", "2i", 0.2084, 0.6542, 0.9615], ["C", "2i", 0.2068, 0.1841, 0.0739], ["C", "2i", 0.2283, 0.6301, 0.8619], ["C", "2i", 0.239, 0.0848, 0.6251], ["H", "2i", 0.1866, 0.6339, 0.5194], ["H", "2i", 0.1866, 0.1552, 0.4626], ["H", "2i", 0.2356, 0.2328, 0.8756], ["H", "2i", 0.2588, 0.0319, 0.7883], ["H", "2i", 0.3379, 0.1541, 0.2281], ["H", "2i", 0.3591, 0.5991, 0.0147], ["H", "2i", 0.3763, 0.1133, 0.048], ["H", "2i", 0.3939, 0.5564, 0.8357], ["O", "2i", 0.3863, 0.7603, 0.1358], ["N", "2i", 0.0448, 0.2359, 0.9035], ["Cl", "2i", 0.4323, 0.5339, 0.3492], ["F", "2i", 0.0511, 0.6798, 0.6985], ["F", "2i", 0.4409, 0.9695, 0.6169]], "relaxed_in": "r²SCAN+rVV10", "starting_structure": "a measured one from the Crystallography Open Database"}, "ground_state": {"method": "r²SCAN+rVV10", "program": "dft", "energy_above_hull_meV_per_atom": 300, "magnetic_order": "none"}, "notes_on_the_results": {"notes": ["By Löwdin's projections, Cl's p orbital along the axis of Vzz holds 1.26 electrons, and the two across it 1.94 each on average. These counts move charge from anions to cations, so they compare only between sites with like neighbours, and to about 0.03 electron. In our tests such counts followed large changes of a gradient, but not always those of about 10%.", "Where the asymmetry is near 1, Vzz's sign and axis say little.", "The remaining notes are on the crystal's structure and ground state.", "Its volume ends 9% smaller and its cell's b ends 8% shorter than in the measured structure from which it began. The calculation leaves out thermal and zero-point expansion."]}, "run_times": {"this_property": ["r²SCAN+rVV10 single point with electric field gradients (52 atoms, 96 k-points): 64 s on 16 vCPUs (Intel Xeon).", "r²SCAN+rVV10 single point (52 atoms, 96 k-points): 63 s on 16 vCPUs (Intel Xeon).", "Together these used 34 vCPU-minutes."]}}